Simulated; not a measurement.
{"formula": "Mg3SnTe4", "space_group": "I-42m", "property": "effective masses", "method": {"name": "r²SCAN+rVV10 without spin–orbit coupling or phonons, as the bare bands' conductivity masses, averaged over each edge's carriers at 300 K", "program": "The DFT code and BoltzTraP2 26.3.1", "known_error": "In our tests against HSE06 with spin–orbit coupling, r²SCAN's mean masses were 8% off for the electrons of 12 semiconductors and 13% off for the holes of nine, which were mostly too light."}, "notes": ["A carrier's mass is the harmonic mean over directions.", "The distance to the next band is the least at one k-point, among the states within 0.1 eV of the edge.", "Spin–orbit coupling on its heavy atoms can change the masses markedly.", "Coordinates of k are in the reciprocal axes of the conventional cell.", "The remaining notes are on the crystal's structure and ground state.", "Without spin–orbit coupling, a narrow gap in r²SCAN+rVV10 of a compound of Sb, Te, Hg or Tl can be too wide as well as too narrow."], "values": {"electron_mass_mₑ": 0.53, "electron_masses_by_direction_mₑ": {"in the ab plane": 0.41, "along c": 1.3}, "electron_density_of_states_mass_mₑ": 0.84, "effective_density_of_conduction_states_at_300_K_per_cm3": 1.9e+19, "conduction_bottom_at": "Γ", "distance_to_the_next_conduction_band_eV": 0.0, "hole_mass_mₑ": 0.76, "hole_masses_by_direction_mₑ": {"in the ab plane": 0.53, "along c": 4.7}, "hole_density_of_states_mass_mₑ": 3.1, "effective_density_of_valence_states_at_300_K_per_cm3": 1.4e+20, "valence_top_at": "zone-boundary point k = (0.5, 0, 0.5)", "distance_to_the_next_valence_band_eV": 1.77}, "structure": {"cell": {"a": 6.629, "c": 13.143}, "sites": [["Mg", "2a", 0, 0, 0], ["Mg", "4d", 0, 0.5, 0.25], ["Sn", "2b", 0, 0, 0.5], ["Te", "8i", 0.2301, 0.2301, 0.1338]], "relaxed_in": "r²SCAN+rVV10", "starting_structure": "a calculated one from the Alexandria database"}, "ground_state": {"method": "r²SCAN+rVV10", "program": "dft", "energy_above_hull_meV_per_atom": 121, "magnetic_order": "none"}, "run_times": {"this_property": ["r²SCAN+rVV10 single point with band energies (8 atoms, 32 k-points, bands at 27 k-points): 21 s on 4 vCPUs (Intel Xeon).", "r²SCAN+rVV10 single point with band energies, 5 runs (8 atoms, 32 k-points): from 12 s (bands at 247 k-points) to 25 s (bands at 320 k-points) on 16 vCPUs (AMD EPYC), summing to 86 s.", "BoltzTraP2, band interpolation and Boltzmann transport (8 atoms, 4 bands, 510 irreducible k-points): 14 s on 4 vCPUs (AMD EPYC).", "Together these used 25 vCPU-minutes."]}}